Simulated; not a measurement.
{"formula": "La3PtAg", "space_group": "C2/m", "property": "orbital make-up of the electronic states", "method": {"name": "r²SCAN, with Löwdin's projections of the states", "program": "our DFT code", "known_error": "In our tests on 61 crystals, our DFT code and VASP agreed within 0.05 eV on a centre and 1 point on a share nine times in ten, but another choice of orbitals often changes a share by 10 to 60% of itself, and typically moves a centre by 0.1 eV, or by 0.3 for an early metal's d and 0.7 for a metal's p."}, "notes": ["Our DFT code projects the states on free atoms' orbitals, made orthogonal by Löwdin's method, and our own script averages over energy, so counts and shares are approximate.", "A shell's centre is the mean energy of the middle 80% of its filled states, over all its element's atoms, and its marks are the means around their 10% and 90% points. Its count includes its share of the bonds, so a formally empty shell has one too.", "Energies are from the Fermi level, and states are counted down to −12 eV, or −17 for La 5d. A shell may have gaps between its marks, so its centre is a mean and needn't be a level. Weight in a distant band can pull a mark far out, and the centre too.", "Densities of states are of both spins, and are converged to about 5%, except beside narrow peaks and in dips. Those at the Fermi level are averaged over about 0.1 eV, so beside a steep edge they take in its tail.", "The rest of the states lies in shells that aren't named, such as most elements' outer s, or in no orbital, as between the atoms. Most metals' empty p shells aren't projected on, so their neighbours' counts and shares take in part of that weight.", "The d shell of La is wide enough to take in part of the neighbours' states, so its weight in the filled states and at the Fermi level can be too high.", "The f shell of La is empty in the free atom, so its count is mixed in from other states, and its weight in the filled states and at the Fermi level depends much on the projection.", "These states are calculated without spin–orbit coupling, which would split Pt 5d."], "caution": "The crystal's structure or ground state is in some doubt; see the notes after the results.", "structure": {"cell": {"a": 21.114, "b": 4.113, "c": 6.919, "beta": 97.46}, "sites": [["La", "4i", 0.0081, 0, 0.2504], ["La", "4i", 0.1732, 0, 0.0901], ["La", "4i", 0.3746, 0, 0.4152], ["Pt", "4i", 0.4232, 0, 0.991], ["Ag", "4i", 0.2365, 0, 0.6323]], "relaxed_in": "r²SCAN", "starting_structure": "a calculated one from the Alexandria database"}, "values": {"filled_shells": {"La 5d": {"electrons_per_atom": 2.2, "centre_eV": -1.64, "lower_mark_eV": -4.3, "upper_mark_eV": -0.2}, "La 4f": {"electrons_per_atom": 0.1, "centre_eV": -1.81, "lower_mark_eV": -4.3, "upper_mark_eV": -0.2}, "Pt 5d": {"electrons_per_atom": 8.9, "centre_eV": -3.6, "lower_mark_eV": -4.2, "upper_mark_eV": -3.0}, "Ag 4d": {"electrons_per_atom": 9.7, "centre_eV": -5.26, "lower_mark_eV": -5.8, "upper_mark_eV": -4.7}}, "states_at_the_fermi_level_per_eV_per_atom": 0.79, "mean_states_per_eV_per_atom_in_ranges_from_the_fermi_level": {"−1.5 to 0 eV": 0.76, "−0.3 to 0 eV": 0.84, "0 to 0.3 eV": 0.9, "0 to 1.5 eV": 1.31}, "shares_at_the_fermi_level_percent": {"La 5d": 69, "La 4f": 7, "Pt 5d": 3, "Ag 4d": 1, "the rest": 20}, "states_at_the_fermi_level_per_eV_per_atom_of_its_element": {"La 5d": 0.91, "La 4f": 0.093, "Pt 5d": 0.12, "Ag 4d": 0.035}}, "ground_state": {"method": "r²SCAN", "program": "our DFT code", "energy_above_hull_meV_per_atom": 63, "magnetic_order": "ferromagnetic", "kind_of_order_is_decided_in_this_method": false}, "notes_on_the_results": {"notes": ["Within 1.5 eV of the Fermi level the density of states, per eV and atom and averaged over about 0.1 eV, is highest (1.84) at +0.90 eV. Within 1.5 eV of the Fermi level it is lowest (0.25) at the lower end of that range.", "The remaining notes are on the crystal's structure and ground state.", "The magnetic order is undecided, since the lowest states are too close to rank with confidence. DFT often gives a metal weak moments that the real one lacks, so this one's may not be real."]}, "run_times": {"this_property": ["Our DFT code, r²SCAN single point with density of states, 4 runs (10 atoms, 2,560-point k-mesh for the density of states, spin-polarised): from 8.8 min (405 k-points) to 23 min (1,352 k-points) on 16 vCPUs (AMD EPYC), summing to 56 min."]}}